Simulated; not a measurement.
{"formula": "Cs3Bi2ScS6", "space_group": "C2/m", "property": "electric field gradients and quadrupole couplings", "method": {"name": "r²SCAN+rVV10", "program": "dft", "known_error": "In our tests on 74 crystals, 83 quadrupole couplings of various elements lay typically 10% from the measured ones, and within 25% four times in five, though small ones can be far off."}, "notes": ["The gradients are for atoms at rest. Vzz is the tensor's principal value of largest size. A coupling is the size of eQVzz/h, for the isotope's tabulated quadrupole moment Q (Stone, IAEA, INDC(NDS)-0833, 2021, and for Bi arXiv:2503.19488). A site's number counts its element's sites in the structure's order. The gradients are calculated with harder PAW data than usual, which can change the gradients at elements other than Bi by about a tenth.", "Spin–orbit coupling is left out, which can move the gradients at and beside Bi. In our tests it moved some heavy elements' by next to nothing, and Bi's in Bi₂Se₃ by over half.", "The remaining notes are on the crystal's structure and ground state.", "Without spin–orbit coupling, the gap in r²SCAN+rVV10 of a compound of Pb, Bi or Po can be far wider than the real one, as it is in PbTe and Bi₂Te₃.", "With spin–orbit coupling a gap in r²SCAN+rVV10 is usually too narrow, so it needn't be nearer the real one than the gap without."], "structure": {"cell": {"a": 7.05, "b": 12.204, "c": 8.309, "beta": 106.43}, "sites": [["Cs", "2a", 0, 0, 0], ["Cs", "4g", 0, 0.3279, 0], ["Bi", "4h", 0, 0.1663, 0.5], ["Sc", "2d", 0, 0.5, 0.5], ["S", "4i", 0.2496, 0, 0.686], ["S", "8j", 0.2173, 0.3437, 0.6834]], "relaxed_in": "r²SCAN+rVV10", "starting_structure": "a calculated one from the Alexandria database"}, "values": {"sites": {"Cs1": {"Vzz_1e21_V_per_m2": -17.6, "asymmetry": 0.07, "isotope": "133Cs", "quadrupole_coupling_size_MHz": 1.46, "highest_NQR_line_MHz": 0.312}, "Cs2": {"Vzz_1e21_V_per_m2": -17.3, "asymmetry": 0.05, "isotope": "133Cs", "quadrupole_coupling_size_MHz": 1.43, "highest_NQR_line_MHz": 0.307}, "Bi": {"Vzz_1e21_V_per_m2": -0.91, "asymmetry": 0.31, "Vzz_axis": "at 49° to its shortest bond (to S)", "isotope": "209Bi", "quadrupole_coupling_size_MHz": 9.31, "highest_NQR_line_MHz": 1.54}, "Sc": {"Vzz_1e21_V_per_m2": 0.9, "asymmetry": 0.28, "isotope": "45Sc", "quadrupole_coupling_size_MHz": 4.79, "highest_NQR_line_MHz": 1.02}, "S1": {"Vzz_1e21_V_per_m2": -4.68, "asymmetry": 0.02, "isotope": "33S", "quadrupole_coupling_size_MHz": 7.85, "highest_NQR_line_MHz": 3.92}, "S2": {"Vzz_1e21_V_per_m2": -4.78, "asymmetry": 0.09, "isotope": "33S", "quadrupole_coupling_size_MHz": 8.01, "highest_NQR_line_MHz": 4.01}}}, "ground_state": {"method": "r²SCAN+rVV10", "program": "dft", "energy_above_hull_meV_per_atom": 3, "magnetic_order": "none"}, "notes_on_the_results": {"notes": ["By Löwdin's projections, Bi's p orbital along the axis of Vzz holds 0.71 electrons, and the two across it 0.70 each on average. These counts move charge from anions to cations, so they compare only between sites with like neighbours, and to about 0.03 electron. In our tests an imbalance of under 0.2 electron followed the gradient poorly."]}, "run_times": {"this_property": ["r²SCAN+rVV10 single point with electric field gradients (12 atoms, 108 k-points, 800 eV cutoff): 33 s on 16 vCPUs (Intel Xeon).", "r²SCAN+rVV10 single point (12 atoms, 108 k-points): 13 s on 16 vCPUs (Intel Xeon).", "Together these used 12 vCPU-minutes."]}}